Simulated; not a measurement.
{"formula": "La3Ta2N5Se2", "space_group": "I4/mmm", "property": "relaxed structure and formation energy", "method": {"name": "r²SCAN", "program": "dft", "known_error": "On compounds other than oxides and halides in our tests, it missed measured formation enthalpies by 0.06 eV per atom and volumes by 1.6% on average. Its competing phases and elements may have used any of our builds. Put on one zero, their energies agreed within 0.13 meV per atom in nine of ten, but about one magnetic run in fifty ended in another state."}, "notes": ["The values with spin–orbit coupling rest on a further run, with no atom moved. All the others leave it out.", "The hull is built from a list of measured and predicted phases of these elements, in the same method. Most of those were relaxed by a learned potential and then loosely by DFT, which in a few left the potential's cell as it was.", "In our tests the cohesive energies of 22 transition metals missed by 0.4 eV per atom on average, and a compound carries its elements' errors in proportion.", "A label such as La1 counts that element's sites, in the structure's order.", "Our list of phases has no other structure of this formula, so none was compared.", "With spin–orbit coupling a gap in r²SCAN is usually too narrow, so it needn't be nearer the real one than the gap without."], "caution": "Some of these results are doubtful; see the notes after them.", "structure": {"cell": {"a": 4.118, "c": 23.997}, "sites": [["La", "2a", 0, 0, 0], ["La", "4e", 0, 0, 0.1604], ["Ta", "4e", 0, 0, 0.4189], ["N", "2b", 0, 0, 0.5], ["N", "8g", 0, 0.5, 0.0886], ["Se", "4e", 0, 0, 0.2983]], "relaxed_in": "r²SCAN", "before_relaxation": {"source": "a calculated one from the Alexandria database", "space_group": "I4/mmm", "cell": {"a": 4.133, "c": 24.048}, "sites": [["La", "2a", 0, 0, 0], ["La", "4e", 0, 0, 0.1602], ["Ta", "4e", 0, 0, 0.4184], ["N", "2b", 0, 0, 0.5], ["N", "8g", 0, 0.5, 0.0892], ["Se", "4e", 0, 0, 0.2978]]}}, "values": {"formation_energy_eV_per_atom": -1.815, "energy_above_hull_meV_per_atom": 0, "cohesive_energy_eV_per_atom": 6.54, "band_gap_eV": 0.48, "gap_is_direct": true, "least_direct_gap_eV": 0.48, "density_g_per_cm3": 8.22, "volume_Å3_per_atom": 16.95, "magnetic_order": "none", "formation_energy_with_spin_orbit_eV_per_atom": -1.813, "band_gap_with_spin_orbit_eV": 0.33, "least_direct_gap_with_spin_orbit_eV": 0.33, "dimensions_of_bonding": 3, "is_polar": false, "nearest_neighbours_Å": {"Ta–N": 1.95, "La–N": 2.68, "Ta–Se": 2.89}, "neighbours": {"La1": "12 N (4 at 2.91 and 8 at 2.96 Å) [LaN₁₂ cuboctahedron]", "La2": "4 N at 2.68 Å and 5 Se (4 at 3.08 and 1 at 3.31 Å)", "Ta": "5 N (1 at 1.95 and 4 at 2.07 Å) and 1 Se at 2.89 Å [TaN₅Se octahedron, uneven bonds, angles 85 to 95°]", "N1": "2 Ta at 1.95 Å (180° apart) and 4 La at 2.91 Å", "N2": "2 Ta at 2.07 Å (170° apart) and 4 La (2 at 2.68 and 2 at 2.96 Å)", "Se": "1 Ta at 2.89 Å and 5 La (4 at 3.08 and 1 at 3.31 Å)"}, "shortest_distances_of_other_pairs_Å": {"La–Ta": 3.48, "La–La": 3.85, "Ta–Ta": 3.89}, "lowest_mixture_of_other_formulas": [{"formula": "La3NSe3", "space_group": "Pnma", "share_of_atoms": 0.389, "formation_energy_eV_per_atom": -2.227, "structure_is_by_analogy": true}, {"formula": "La3Ta2N6", "space_group": "I4/mmm", "share_of_atoms": 0.306, "formation_energy_eV_per_atom": -1.643, "structure_is_from": "the Materials Project"}, {"formula": "Ta3N5", "space_group": "Cmcm", "share_of_atoms": 0.296, "formation_energy_eV_per_atom": -1.274, "structure_is_from": "the Materials Project"}, {"formula": "N2", "space_group": "Pa-3", "share_of_atoms": 0.009, "formation_energy_eV_per_atom": -0.016, "structure_is_from": "the Materials Project"}], "energy_above_that_mixture_meV_per_atom": -69}, "notes_on_the_results": {"notes": ["A learned potential took the relaxation's first steps, and DFT finished it. Its relaxation looked for no distortion of lower symmetry, except any that an order of spins or orbitals brings. A separate calculation of its harmonic phonons, in the same method, gave an imaginary mode. That may mean that the crystal would distort at 0 K. These values are for the structure as given.", "With a gap as narrow as this crystal's, r²SCAN can put the wrong valley lowest, as it does in Ge.", "Through its 12 N, La1 shares faces with 6 La and 8 Ta, and corners with 12 La. Through its 4 N and 5 Se, La2 shares faces with 5 La and 4 Ta, edges with 4 La, and corners with 8 La and 1 Ta. Through its 5 N and 1 Se, Ta shares faces with 8 La, and corners with 1 La and 5 Ta (Ta–N–Ta 170 to 180°).", "The formation energy is relative to double hcp La, bcc Ta, N₂ molecules and trigonal Se.", "The relaxed crystal is itself among the listed phases, one from Alexandria.", "No moments survive from a start with parallel spins.", "The band gap is direct, at Γ.", "In r²SCAN, a gap as narrow as this crystal's is often half the real one, or less."]}, "run_times": {"relaxation_and_ground_state": ["The learned potential PET-MAD, first guess at the structure, which DFT may not use (12 atoms): 9 s on 4 vCPUs (Intel Xeon).", "r²SCAN single point, 4 runs (12 atoms): from 6 s (72 k-points) to 17 s (200 k-points) on 4 vCPUs (AMD EPYC), summing to 48 s.", "r²SCAN relaxation (12 atoms, 100 k-points, 7 steps): 19 s on 4 vCPUs (AMD EPYC).", "r²SCAN single point with band energies (12 atoms, 128 k-points, bands at 91 k-points): 7 s on 16 vCPUs (AMD EPYC).", "r²SCAN single point with band energies (12 atoms, 128 k-points, bands at 3 k-points): 13 s on 4 vCPUs (AMD EPYC).", "r²SCAN+SOC single point with band energies, 2 runs (12 atoms, 72 k-points): 11 s (bands at 6 k-points) and 15 s (with a search for the band edges over many further k-points) on 16 vCPUs (AMD EPYC).", "Together these used 15 vCPU-minutes."]}}